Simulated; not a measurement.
{"formula": "TiPdGe", "space_group": "P-62m", "property": "vacancy", "of": {"defect": "Ti vacancy", "charge": 0}, "method": {"name": "r²SCAN supercell, relaxed in a fixed cell", "program": "dft", "known_error": "In 25 pure metals the vacancy's energy was 0.3 eV from the measured one on average and up to 1.1 eV off; no alloy or metallic compound was checked, and of magnetic compounds only two oxides, whose O vacancies were 0.3 and 0.9 eV too high."}, "notes": ["It is in a supercell of 54 atoms that repeats every 9.9 Å.", "In the compound the chemical potential of Ti is at most its element's, and wherever it is lower, the vacancy costs less by as much.", "The remaining notes are on the crystal's structure and ground state.", "A real form can lie above another if it is made at high pressure or temperature. DFT can also misrank two forms, as r²SCAN puts rutile above anatase, and hcp Co above bcc."], "caution": "The crystal's structure or ground state is in some doubt; see the notes after the results.", "structure": {"cell": {"a": 6.595, "c": 3.714}, "sites": [["Ti", "3f", 0.4118, 0, 0], ["Pd", "3g", 0.7404, 0, 0.5], ["Ge", "1a", 0, 0, 0], ["Ge", "2d", "1/3", "2/3", 0.5]], "relaxed_in": "r²SCAN", "starting_structure": "a measured one from the Crystallography Open Database"}, "values": {"formation_energy_with_its_atom_put_in_its_element_eV": 2.58, "the_same_with_no_atom_moved_eV": 2.72, "element_as": "ω-Ti (space group P6/mmm, lower in r²SCAN than its usual form)", "change_of_net_moment_muB": 0.0}, "ground_state": {"method": "r²SCAN", "program": "dft", "energy_above_hull_meV_per_atom": 30, "magnetic_order": "none"}, "notes_on_the_results": {"notes": ["Relaxing moves the nearest atoms: 5 Ge by 0.04 to 0.22 Å inwards; 6 Pd by 0.03 Å outwards on average.", "A learned potential (PET-OMat) gave DFT its first guess, and found no other low minimum by pushing the atoms around this vacancy.", "The remaining notes are on the crystal's structure and ground state.", "The crystal lies 30 meV per atom above another structure of this formula, one from the Materials Project in space group Pnma."]}, "run_times": {"this_property": ["The learned potential PET-OMat, relaxations of a supercell with a vacancy (53 atoms, 1 defect position): 28 s on 16 vCPUs (Intel Xeon).", "r²SCAN relaxation in a fixed cell, 2 runs (3×3×3 k-mesh, 5 steps): 60 s (54 atoms) and 70 s (53 atoms) on 16 vCPUs (AMD EPYC).", "r²SCAN single point, 5 runs: from 34 s (53 atoms, 3×3×3 k-mesh) to 4.5 min (53 atoms, 3×3×3 k-mesh, spin-polarised) on 16 vCPUs (AMD EPYC), summing to 12 min.", "r²SCAN single point (9 atoms, 162 k-points): 12 s on 4 vCPUs (AMD EPYC).", "Together these used 4.0 vCPU-hours.", "Its runs, timed or not, include those on the perfect crystal, but not any shared ones behind its element's energy."]}}